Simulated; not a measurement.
{"formula": "CuInSnS4", "space_group": "Imma", "property": "band gap under pressure", "method": {"name": "r²SCAN, from cells of slightly less and more volume with the shape and atoms relaxed, at 0 K", "program": "dft", "known_error": "In our tests of r²SCAN on nine mostly stiff crystals without moments, the gap's dE/d ln V was on average 1.0 eV from the measured one and its dE/dP 7 meV per GPa, though a soft crystal's error per GPa can be many times that."}, "notes": ["The slopes leave out spin–orbit coupling, which can change them.", "The remaining notes are on the crystal's structure and ground state.", "r²SCAN puts Cu's and Ag's filled d levels too high, so such a compound's gap is typically 0.6 to 1.1 eV too narrow, and can close."], "values": {"gap_slope_with_pressure_meV_per_GPa": 35.6, "gap_slope_with_log_volume_eV": -2.79, "least_direct_gap_slope_with_log_volume_eV": -3.42, "hydrostatic_bulk_modulus_GPa": 78.6}, "structure": {"cell": {"a": 7.462, "b": 7.426, "c": 10.51}, "sites": [["Cu", "4e", 0, 0.25, 0.6164], ["In", "4a", 0, 0, 0], ["Sn", "4c", 0.25, 0.25, 0.25], ["S", "8h", 0, 0.0054, 0.2512], ["S", "8i", 0.2446, 0.25, 0.0065]], "relaxed_in": "r²SCAN", "starting_structure": "a calculated one from the Materials Project"}, "ground_state": {"method": "r²SCAN", "program": "dft", "energy_above_hull_meV_per_atom": 0, "band_gap_eV": 0.7, "band_gap_with_spin_orbit_eV": 0.69, "magnetic_order": "none"}, "notes_on_the_results": {"notes": ["With 2% less and more volume (steps of 0.02 in ln V), and the shape and atoms relaxed, the pressure changes by +1.65 and −1.49 GPa, which is a bulk modulus of 78.6 GPa. Each 1% of volume changes a by 0.31%, b by 0.36% and c by 0.32%.", "The r²SCAN gap changes by +55 meV when squeezed and by −57 meV when stretched, so dE/d ln V is −2.79 eV and dE/dP is 35.6 meV per GPa.", "The least direct gap changes by +66 meV when squeezed and by −71 meV when stretched, so its dE/d ln V is −3.42 eV and its dE/dP is 43.5 meV per GPa."]}, "run_times": {"this_property": ["r²SCAN relaxation in a fixed cell, 6 runs (14 atoms, 5×5×5 k-mesh): from 10 s (2 steps) to 19 s (4 steps) on 16 vCPUs (AMD EPYC), summing to 83 s.", "r²SCAN single point with band energies, 3 runs (14 atoms, 72 k-points, bands at 39 k-points): 19 s each on 4 vCPUs (AMD EPYC), summing to 57 s.", "Together these used 26 vCPU-minutes."]}}